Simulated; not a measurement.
{"formula": "Na3Ag3NiF8", "space_group": "R-3m", "property": "effective masses", "method": {"name": "r²SCAN+U without spin–orbit coupling or phonons, as the bare bands' conductivity masses, averaged over each edge's carriers at 300 K", "program": "The DFT code and BoltzTraP2 26.3.1"}, "notes": ["A carrier's mass is the harmonic mean over directions.", "The distance to the next band is the least at one k-point, among the states within 0.1 eV of the edge.", "A density-of-states mass is that of one band with both spins which would hold as many carriers.", "The moments are held in their order, which a real crystal may have lost at 300 K. Another order, even of nearly the same energy, can halve or double a heavy mass.", "These masses can depend strongly on the U, and with the same U two codes differed by a quarter in one of our tests. Real carriers in such a crystal may hop as small polarons, which are left out.", "The remaining notes are on the crystal's structure and ground state.", "In our tests on five chlorides and bromides, the gap in r²SCAN with a U was up to 1.5 eV too narrow. We have tested no fluoride, whose gap may be several eV too narrow.", "r²SCAN+U can choose the wrong magnetic order, or give one to a crystal that really has none."], "caution": "Some of these results are doubtful; see the notes after them.", "structure": {"cell": {"a": 6.471, "c": 17.301}, "sites": [["Na", "9d", 0.5, 0, 0.5], ["Ag", "9e", 0.5, 0, 0], ["Ni", "3b", 0, 0, 0.5], ["F", "6c", 0, 0, 0.2387], ["F", "18h", 0.1476, 0.8524, 0.5665]], "relaxed_in": "r²SCAN+U (U = 2.4 eV on Ni)", "starting_structure": "a calculated one from the Alexandria database"}, "values": {"electron_mass_mₑ": 0.62, "electron_masses_by_direction_mₑ": {"in the ab plane": 0.65, "along c": 0.58}, "electron_density_of_states_mass_mₑ": 0.48, "effective_density_of_conduction_states_at_300_K_per_cm3": 8.4e+18, "conduction_bottom_at": "Γ", "distance_to_the_next_conduction_band_of_its_spin_eV": 2.33, "distance_to_the_conduction_bottom_of_the_other_spin_eV": 0.02, "hole_mass_mₑ": 11, "hole_masses_by_direction_mₑ": {"in the ab plane": 16, "along c": 6.9}, "hole_density_of_states_mass_mₑ": 9.1, "effective_density_of_valence_states_at_300_K_per_cm3": 6.8e+20, "valence_top_at": "Γ", "distance_to_the_next_valence_band_of_its_spin_eV": 0.0, "distance_to_the_valence_top_of_the_other_spin_eV": 0.03}, "ground_state": {"method": "r²SCAN+U", "program": "dft", "energy_above_hull_meV_per_atom": 19, "magnetic_order": "ferromagnetic", "kind_of_order_is_decided_in_this_method": false}, "notes_on_the_results": {"notes": ["The remaining notes are on the crystal's structure and ground state.", "The crystal's relaxation began in space group C2/m with 15 atoms in the primitive cell, and ended within 0.03 Å of the higher symmetry of space group R-3m.", "The magnetic order is undecided, since the lowest states are too close to rank with confidence."], "on_the_method": {"known_error": "We have no test on magnets or on bands as narrow as its holes', whose masses depend strongly on the functional and the U, and whose real carriers often hop as small polarons."}}, "run_times": {"this_property": ["r²SCAN+U single point with band energies, 5 runs (15 atoms, 180 k-points, spin-polarised): from 19 s (bands at 80 k-points) to 62 s (bands at 282 k-points) on 16 vCPUs (Intel Xeon), summing to 3.5 min.", "BoltzTraP2, band interpolation and Boltzmann transport (15 atoms, 18 bands, 474 irreducible k-points): 18 s on 4 vCPUs (AMD EPYC).", "Together these used 57 vCPU-minutes."]}}